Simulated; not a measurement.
{"formula": "Ni3OF5", "space_group": "Pmn2_1", "property": "band gap", "method": {"name": "HSE06, without phonons or spin–orbit coupling", "program": "dft", "known_error": "In our tests on 44 magnetic insulators of 3d metals, HSE06 missed the measured gap, mostly an edge of absorption, by 0.7 eV on average, and was usually too wide."}, "notes": ["Whether the gap is direct is judged in the zone of the magnetic cell, which is twice as large as the crystal's primitive cell and folds its bands.", "Excitations within a partly filled d shell can absorb light far below this gap.", "The remaining notes are on the crystal's structure and ground state.", "r²SCAN+U can choose the wrong magnetic order, or give one to a crystal that really has none."], "caution": "The crystal's structure or ground state is in some doubt; see the notes after the results.", "structure": {"cell": {"a": 9.191, "b": 4.644, "c": 4.648}, "sites": [["Ni", "2a", 0, 0.2329, 0], ["Ni", "4b", 0.162, 0.7521, 0.4792], ["O", "2a", 0, 0.9396, 0.2923], ["F", "2a", 0, 0.5389, 0.6892], ["F", "4b", 0.1674, 0.0483, 0.7908], ["F", "4b", 0.1692, 0.4421, 0.1808]], "relaxed_in": "r²SCAN+U (U = 2.4 eV on Ni)", "starting_structure": "a calculated one from the Alexandria database"}, "values": {"band_gap_eV": 2.77, "gap_type": "indirect", "least_direct_gap_eV": 2.85, "sizes_of_the_largest_moments_within_atomic_spheres_μB": {"Ni": 1.8, "O": 0.81}}, "ground_state": {"method": "r²SCAN+U", "program": "dft", "energy_above_hull_meV_per_atom": 67, "band_gap_eV": 1.3, "magnetic_order": "antiferromagnetic"}, "notes_on_the_results": {"notes": ["The remaining notes are on the crystal's structure and ground state.", "A non-collinear magnetic order, of which none was calculated, is likely to be lower."]}, "run_times": {"this_property": ["HSE06 single point with band energies (36 atoms, 45 k-points, bands at 8 k-points, spin-polarised): 1.7 min on 32 vCPUs (AMD EPYC)."]}}